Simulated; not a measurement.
{"formula": "Rb4ThMo4O16", "space_group": "C2/c", "property": "point defect", "of": {"defect": "Th on Rb's site", "site": ["Rb", "8f", 0.1106, 0.2483, 0.2058]}, "method": {"name": "HSE06 supercell at one k-point, with the atoms held where r²SCAN left them after a search in PBEsol, and corrected for its size", "program": "VASP 6.6.1, with our DFT code for the band gap and the permittivities, and pydefect 0.10.1 for the correction"}, "notes": ["Where Th has a partly filled d or f shell, its levels are less sure, since its structures and spins come from semilocal functionals, and a hybrid too can misplace such a shell.", "Each charge's spin was chosen at a k-point that splits degenerate levels, and in PBEsol unless another came close there, so a higher one may be the true one. Only the nearest neighbours are listed, so longer bonds may be left out.", "The remaining notes are on the crystal's structure and ground state.", "In a wide-gap oxide of Ti, V, Nb, Ta, Mo or W, the gap in r²SCAN is typically 0 to 15% below the measured edge of absorption, by our tests."], "caution": "Some of these results are doubtful; see the notes after them.", "values": {"host_band_gap_eV": 5.15, "stable_charges": null, "transition_levels": [{"charges": "+3/+2", "above_valence_band_eV": 3.63, "below_conduction_band_eV": 1.52}, {"charges": "+2/+1", "above_valence_band_eV": 3.67, "below_conduction_band_eV": 1.47}, {"charges": "+1/0", "above_valence_band_eV": 4.29, "below_conduction_band_eV": 0.85}, {"charges": "0/-1", "above_valence_band_eV": null, "below_conduction_band_eV": null}]}, "structure": {"cell": {"a": 26.921, "b": 6.39, "c": 11.408, "beta": 114.05}, "sites": [["Rb", "8f", 0.1106, 0.2483, 0.2058], ["Rb", "8f", 0.2253, 0.2523, 0.6494], ["Th", "4e", 0, 0.7475, 0.25], ["Mo", "8f", 0.0509, 0.2453, 0.474], ["Mo", "8f", 0.1637, 0.2176, 0.9182], ["O", "8f", 0.0027, 0.0535, 0.381], ["O", "8f", 0.0318, 0.362, 0.5919], ["O", "8f", 0.0554, 0.4408, 0.3678], ["O", "8f", 0.0911, 0.1583, 0.8393], ["O", "8f", 0.114, 0.1328, 0.5546], ["O", "8f", 0.1806, 0.4221, 0.8389], ["O", "8f", 0.1834, 0.2852, 0.0804], ["O", "8f", 0.1976, 0.01, 0.4051]], "relaxed_in": "r²SCAN", "starting_structure": "a measured one from the Crystallography Open Database"}, "ground_state": {"method": "r²SCAN", "program": "our DFT code", "energy_above_hull_meV_per_atom": 0, "magnetic_order": "none"}, "notes_on_the_results": {"notes": ["Charges from +3 to −1 were calculated, in a supercell of 100 atoms whose images lie 12.8 Å apart. There, at one mean-value k-point, away from Γ, VASP relaxed 25 defect structures with PBEsol, and then, with r²SCAN, the best at each charge that the defect held. A relaxation stops, often at its first step in the second functional, once it is predicted to gain under 4 meV more in the first or 8 meV in the second, and that gain is counted. One that runs out of steps may have up to 50 meV left. The size correction (after Kumagai and Oba) uses a static permittivity of 7.3 to 10.3 by axis. Of two sites it is on the one that is lowest at a charge of +3, by 0.02 eV in PBEsol. Its other charges were started only there, and on another site its levels may differ.", "VASP then ran HSE06 on five of the defect's structures and on the perfect cell, with the atoms held. Those are the states that were stable in r²SCAN or might become so, with any other spin that lay lowest in PBEsol but that neither of the two could hold, and the hybrid hasn't tested any other charge. The valence-band top is the perfect cell's highest level, moved by r²SCAN's step from its k-point to the true top, and the gap of 5.1 eV is HSE06's by our DFT code. These values leave out spin–orbit coupling, which hardly changes the ground state's gap.", "The study in r²SCAN has these doubts. At a charge of −1, but for the move of the conduction-band bottom to HSE06's, electrons are bound hardly more deeply than in the perfect crystal, if at all, and may lie on the host. So that charge isn't counted. Whether a charge more negative than 0 is stable isn't known, since that turns on an energy that this method can't give. The hybrid ran only on its structures, so a level beside a charge of −1 isn't settled here either.", "As the Fermi level rises through the gap, the defect's charge seems to go from +3 to +2, then +1, then 0, then −1. (+3/+2) lies 3.63 eV above the valence-band top and 1.52 eV below the conduction-band bottom. (+2/+1) lies 3.67 eV above the valence-band top and 1.47 eV below the conduction-band bottom. (+1/0) lies 4.29 eV above the valence-band top and 0.85 eV below the conduction-band bottom. (0/−1) isn't settled, and came out 4.32 eV above the valence-band top and 0.83 eV below the conduction-band bottom.", "Counting from the valence-band top, the study from r²SCAN's energies, in the same gap, has (+3/+2) at 3.61 eV; (+2/+1) at 3.76 eV; (+1/0) at 4.33 eV; (0/−1) at 4.40 eV. Not all of that study's levels are settled.", "At a charge of +3, it has 8 O at 2.29 to 2.69 Å, where Rb had 8 O at 2.82 to 3.18 Å, and lies 0.3 Å off the site, and 2 O atoms have moved 0.8 to 1.0 Å towards the defect's site. At a charge of +2, with one unpaired electron and 80% of the atoms' spin on one Mo, it has 8 O at 2.33 to 2.72 Å, where Rb had 8 O at 2.82 to 3.18 Å, and lies 0.3 Å off the site, and 5 O atoms have moved 0.7 to 0.9 Å towards the defect's site. At a charge of +1, with two unpaired electrons and 83% of the atoms' spin on two Mo, it has 8 O at 2.32 to 2.67 Å, where Rb had 8 O at 2.82 to 3.18 Å, and lies 0.3 Å off the site, and 7 O atoms have moved 0.7 to 0.9 Å off their sites. At a charge of 0, with three unpaired electrons and 83% of the atoms' spin on three Mo, it has 8 O at 2.28 to 2.68 Å, where Rb had 8 O at 2.82 to 3.18 Å, and lies 0.3 Å off the site, and 6 O atoms have moved 0.7 to 1.0 Å off their sites. At a charge of −1, with four unpaired electrons and 84% of the atoms' spin on four Mo, it has 8 O at 2.30 to 2.71 Å, where Rb had 8 O at 2.82 to 3.18 Å, and lies 0.5 Å off the site, and 5 O atoms have moved 0.7 to 0.9 Å off their sites.", "At a charge of +2, HSE06 leaves a force of 0.8 eV/Å, net of any in the perfect cell, on an atom, so that state might gain up to some tenths of an eV by relaxing.", "The charge +2 is stable by only 0.02 eV, which is within this method's error, so it may not be stable at all. In such a compound of Mo, HSE06's gap may be too wide as well as too narrow, and the levels' depths err with it."], "on_the_method": {"known_error": "This sort of defect wasn't checked systematically, but donors' levels deeper than 0.1 eV were 0.3 eV from measured ones on average, and anion vacancies' 0.5 eV."}}, "run_times": {"this_property": ["Our DFT code, r²SCAN single point (50 atoms, 15 k-points): 12 s on 16 vCPUs (AMD EPYC).", "Our DFT code, HSE06 single point with band energies (50 atoms, 9 k-points, bands at 4 k-points): 6.1 min on 32 vCPUs (AMD EPYC).", "Our DFT code, r²SCAN single point with band energies (50 atoms, 36 k-points, bands at 4 k-points): 22 s on 16 vCPUs (AMD EPYC).", "Our DFT code, r²SCAN DFPT Γ-point phonons, permittivity and Born charges with their ground state (50 atoms, 15 k-points, further k-points of its own for the field's response): 4.4 min on 16 vCPUs (AMD EPYC).", "pydefect, finite-size charge corrections, 29 runs: 2 to 4 s each on 4 vCPUs, summing to 73 s.", "Its runs, timed or not, include those on the perfect crystal, and the semilocal search for the defect's structures."]}}